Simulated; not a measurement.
{"formula": "Sr2PdPtAl4", "space_group": "Amm2", "property": "relaxed structure and formation energy", "method": {"name": "r²SCAN", "program": "dft", "known_error": "On alloys and other crystals with few anions or none in our tests, it missed measured formation enthalpies by 0.05 eV per atom and volumes by 1.5% on average. Its competing phases and elements may have used one too. Put on one zero, their energies agreed within 0.13 meV per atom in nine of ten, but about one magnetic run in fifty ended in another state."}, "notes": ["A learned potential took the relaxation's first steps, and DFT finished it. No distortion of lower symmetry was looked for, except any that an order of spins or orbitals brings, so the crystal may be unstable against one.", "The values with spin–orbit coupling rest on a further run, with no atom moved. All the others leave it out.", "The hull is built from a list of measured and predicted phases of these elements, in the same method. Most of those were relaxed by a learned potential and then loosely by DFT, which in a few left the potential's cell as it was.", "In our tests the cohesive energies of 22 transition metals missed by 0.4 eV per atom on average, and a compound carries its elements' errors in proportion.", "The states at the Fermi level are averaged over about 0.1 eV.", "A label such as Sr1 counts that element's sites, in the structure's order.", "Our list of phases has no other structure of this formula, so none was compared."], "structure": {"cell": {"a": 7.394, "b": 4.236, "c": 11.457}, "sites": [["Sr", "2a", 0, 0, 0], ["Sr", "2b", 0.5, 0, 0.0939], ["Pd", "2a", 0, 0, 0.2689], ["Pt", "2b", 0.5, 0, 0.8238], ["Al", "4c", 0.1897, 0, 0.7278], ["Al", "4c", 0.3127, 0, 0.3648]], "relaxed_in": "r²SCAN", "before_relaxation": {"source": "a calculated one from the Open Quantum Materials Database", "space_group": "Amm2", "cell": {"a": 7.435, "b": 4.253, "c": 11.332}, "sites": [["Sr", "2a", 0, 0, 0], ["Sr", "2b", 0.5, 0, 0.0984], ["Pd", "2a", 0, 0, 0.2705], ["Pt", "2b", 0.5, 0, 0.8267], ["Al", "4c", 0.1915, 0, 0.7247], ["Al", "4c", 0.3114, 0, 0.3722]]}}, "values": {"formation_energy_eV_per_atom": -0.774, "energy_above_hull_meV_per_atom": 3, "cohesive_energy_eV_per_atom": 4.24, "band_gap_eV": 0.0, "states_at_fermi_level_per_eV_per_atom": 0.44, "unenhanced_sommerfeld_coefficient_mJ_per_K2_per_mol_of_atoms": 1.04, "density_g_per_cm3": 5.41, "volume_Å3_per_atom": 22.43, "magnetic_order": "none", "formation_energy_with_spin_orbit_eV_per_atom": -0.77, "band_gap_with_spin_orbit_eV": 0.0, "states_at_fermi_level_with_spin_orbit_per_eV_per_atom": 0.44, "dimensions_of_bonding": 3, "is_polar": true, "nearest_neighbours_Å": {"Pt–Al": 2.54, "Pd–Al": 2.56, "Sr–Pd": 3.08, "Sr–Pt": 3.09}, "neighbours": {"Sr1": "3 Pd (1 at 3.08 and 2 at 3.39 Å), 10 Al (2 at 3.42, 4 at 3.50 and 4 at 3.64 Å) and 2 Sr at 3.85 Å", "Sr2": "3 Pt (1 at 3.09 and 2 at 3.38 Å), 10 Al (2 at 3.40, 4 at 3.48 and 4 at 3.65 Å) and 2 Sr at 3.85 Å", "Pd": "6 Al (2 at 2.56 and 4 at 2.58 Å) and 3 Sr (1 at 3.08 and 2 at 3.39 Å)", "Pt": "6 Al (2 at 2.54 and 4 at 2.57 Å) and 3 Sr (1 at 3.09 and 2 at 3.38 Å)", "Al1": "1 Pt at 2.54 Å, 2 Pd at 2.58 Å, 3 Al (2 at 2.79 and 1 at 2.81 Å) and 5 Sr (1 at 3.42, 2 at 3.48 and 2 at 3.64 Å)", "Al2": "1 Pd at 2.56 Å, 2 Pt at 2.57 Å, 3 Al (1 at 2.77 and 2 at 2.79 Å) and 5 Sr (1 at 3.40, 2 at 3.50 and 2 at 3.65 Å)"}, "lowest_mixture_of_other_formulas": [{"formula": "SrPdAl2", "space_group": "Cmcm", "share_of_atoms": 0.5, "formation_energy_eV_per_atom": -0.665, "structure_is_by_analogy": true}, {"formula": "SrPtAl2", "space_group": "Cmcm", "share_of_atoms": 0.5, "formation_energy_eV_per_atom": -0.888, "structure_is_by_analogy": true}], "energy_above_that_mixture_meV_per_atom": 3}, "notes_on_the_results": {"notes": ["The formation energy is relative to fcc Sr (ferromagnetic in r²SCAN, unlike the real metal; the moments lower that metal by about 8 meV per Sr atom), fcc Pd (ferromagnetic in r²SCAN, unlike the real metal; the moments lower that metal by about 10 meV per Pd atom), fcc Pt and fcc Al.", "No moments survive from a start with parallel spins."]}, "run_times": {"relaxation_and_ground_state": ["The learned potential PET-MAD, first guess at the structure, which DFT may not use (8 atoms): 12 s on 4 vCPUs (AMD EPYC).", "r²SCAN single point, 4 runs (8 atoms): from 14 s (192 k-points, light settings) to 26 s (540 k-points) on 4 vCPUs (AMD EPYC), summing to 80 s.", "r²SCAN relaxation (8 atoms, 240 k-points, 5 steps): 12 s on 16 vCPUs (AMD EPYC).", "r²SCAN single point with band energies (8 atoms, 240 k-points, bands at 244 k-points): 16 s on 16 vCPUs (AMD EPYC).", "r²SCAN single point with density of states (8 atoms, 108 k-points, 864-point k-mesh for the density of states): 26 s on 4 vCPUs (AMD EPYC).", "r²SCAN+SOC single point with density of states (8 atoms, 108 k-points, 864-point k-mesh for the density of states): 32 s on 16 vCPUs (AMD EPYC).", "Together these used 24 vCPU-minutes."]}}